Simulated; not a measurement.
{"formula": "Mg2FeMoO6", "space_group": "P1", "property": "effective masses", "method": {"name": "r²SCAN+U without spin–orbit coupling or phonons, as the bare bands' conductivity masses, averaged over each edge's carriers at 300 K", "program": "The DFT code and BoltzTraP2 26.3.1"}, "notes": ["A carrier's mass is the harmonic mean over directions.", "The distance to the next band is the least at one k-point, among the states within 0.1 eV of the edge.", "The moments are held in their order, which a real crystal may have lost at 300 K. Another order, even of nearly the same energy, can halve or double a heavy mass.", "Values are capped at 50 mₑ. A heavier mass is only rough, and the interpolation's noise can make it far too light.", "These masses can depend strongly on the U, and with the same U two codes differed by a quarter in one of our tests. Real carriers in such a crystal may hop as small polarons, which are left out.", "The remaining notes are on the crystal's structure and ground state.", "In our tests on oxides, the gap in r²SCAN with a U missed measured ones by 0.5 eV on average, and was about as often too wide as too narrow.", "r²SCAN+U can choose the wrong magnetic order, or give one to a crystal that really has none."], "caution": "Some of these results are doubtful; see the notes after them.", "values": {"electron_mass_mₑ": 3.4, "electron_masses_by_direction_mₑ": {"at 9° from [110]": 2.1, "at 11° from [1−10]": 2.9, "at 6° from the normal to the ab plane": 15}, "electron_density_of_states_mass_mₑ": 5.2, "effective_density_of_conduction_states_at_300_K_per_cm3": 2.9e+20, "distance_to_the_next_conduction_band_of_its_spin_eV": 0.06, "hole_mass_mₑ": 11, "hole_masses_by_direction_mₑ": {"at 15° from [011]": 5.4, "at 15° from [110]": 11, "at 5° from [101]": "over 50"}, "hole_density_of_states_mass_mₑ": 15, "effective_density_of_valence_states_at_300_K_per_cm3": 1.5e+21, "distance_to_the_next_valence_band_of_its_spin_eV": 1.07}, "structure": {"cell": {"a": 5.14, "b": 5.152, "c": 5.476, "alpha": 117.19, "beta": 90.99, "gamma": 119.63}, "sites": [["Mg", "1a", 0, 0, 0], ["Mg", "1a", 0.4955, 0.993, 0.4919], ["Fe", "1a", 0.7792, 0.5619, 0.3486], ["Mo", "1a", 0.294, 0.5882, 0.8791], ["O", "1a", 0.1017, 0.7772, 0.1697], ["O", "1a", 0.1915, 0.7581, 0.6842], ["O", "1a", 0.3918, 0.4867, 0.1756], ["O", "1a", 0.5571, 0.4829, 0.6935], ["O", "1a", 0.6753, 0.0599, 0.1626], ["O", "1a", 0.9267, 0.1368, 0.6966]], "relaxed_in": "r²SCAN+U (U = 2.5 eV on Fe and 2.7 eV on Mo)", "starting_structure": "a calculated one from the Alexandria database"}, "ground_state": {"method": "r²SCAN+U", "program": "dft", "energy_above_hull_meV_per_atom": 77, "magnetic_order": "antiferromagnetic"}, "notes_on_the_results": {"notes": ["Holes: 5.44 mₑ at 15° from [011], 11.4 at 15° from [110] and 730 at 5° from [101], with a harmonic mean of 11.0. Their density-of-states mass, with all bands and valleys, is 15.5 mₑ. At the edge's own wavevector, the next band of its spin lies 1.18 eV lower. Among the states within 0.1 eV of the edge, that vertical distance falls to about 1.07 eV.", "The magnetic cell is twice as large as the crystal's primitive cell. That folds the bands, so the next band can be the same one, brought from another wavevector."], "on_the_method": {"known_error": "We have no test on magnets or on bands as narrow as its electrons' and holes', whose masses depend strongly on the functional and the U, and whose real carriers often hop as small polarons."}}, "run_times": {"this_property": ["r²SCAN+U single point with band energies, 5 runs (20 atoms, 196 k-points, spin-polarised): from 29 s (bands at 2 k-points) to 1.8 min (bands at 320 k-points) on 16 vCPUs (AMD EPYC), summing to 6.1 min.", "BoltzTraP2, band interpolation and Boltzmann transport (20 atoms, 12 bands, 398 irreducible k-points): 6 s on 4 vCPUs (AMD EPYC).", "Together these used 98 vCPU-minutes."]}}